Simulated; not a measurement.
{"formula": "La5Sn", "space_group": "C2/m", "property": "Bader charges", "method": {"name": "r²SCAN, with Bader's analysis of the density", "program": "our DFT code", "known_error": "In our tests on over 100 crystals, our DFT code's and VASP's mean charges of an element differed by 0.01 e in the median, and by about 0.3 e at most, in perchlorates, where our DFT code's match a calculation with all the electrons."}, "notes": ["Sites are numbered by element in the order of the structure's list, and are given only where an element's atoms differ by 0.05 e or more.", "A Bader charge is not an oxidation state: in a salt it's usually smaller, and in an alloy it also counts how the atoms share the space.", "Our own script averages the atoms' charges, and gives any maximum of the density on a bond between two like atoms of a non-metal or metalloid to those atoms.", "Electrons between the atoms, as in an electride, count as an atom's unless the density has a maximum there.", "The values leave out spin–orbit coupling."], "values": {"mean_charges_e": {"La": 0.35, "Sn": -1.74}, "charges_of_unlike_sites_e": {"La1": 0.18, "La2": 0.39, "La3": 0.4}, "mean_basin_volumes_Å3": {"La": 32.2, "Sn": 41.2}}, "structure": {"cell": {"a": 11.623, "b": 4.947, "c": 7.395, "beta": 107.89}, "sites": [["La", "2a", 0, 0, 0], ["La", "4i", 0.3137, 0, 0.6458], ["La", "4i", 0.3546, 0, 0.1729], ["Sn", "2c", 0, 0, 0.5]], "relaxed_in": "r²SCAN", "starting_structure": "a calculated one from the Alexandria database"}, "ground_state": {"method": "r²SCAN", "program": "our DFT code", "energy_above_hull_meV_per_atom": 54, "magnetic_order": "none"}, "run_times": {"this_property": ["Our DFT code, r²SCAN single point with Bader charges (6 atoms, 480 k-points): 48 s on 4 vCPUs (Intel Xeon)."]}}